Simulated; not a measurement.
{"formula": "CsNp2O7", "space_group": "Pm", "property": "Bader charges", "method": {"name": "r²SCAN+U (U = 1 eV on Np), with Bader's analysis of the density", "program": "our DFT code", "known_error": "In our tests on over 100 crystals, our DFT code's and VASP's mean charges of an element differed by 0.01 e in the median, and by about 0.3 e at most, in perchlorates, where our DFT code's match a calculation with all the electrons."}, "notes": ["Sites are numbered by element in the order of the structure's list, and are given only where an element's atoms differ by 0.05 e or more.", "A Bader charge is not an oxidation state: in a salt it's usually smaller, and in an alloy it also counts how the atoms share the space.", "Our own script averages the atoms' charges, and gives any maximum of the density on a bond between two like atoms of a non-metal or metalloid to those atoms.", "The values leave out spin–orbit coupling.", "The remaining notes are on the crystal's structure and ground state.", "The ground state's moments on neptunium are the spins alone, without the orbital moments that spin–orbit coupling brings. The real moments on neptunium, and their order, may be quite different, or they may vanish.", "With spin–orbit coupling a gap in r²SCAN+U is usually too narrow, so it needn't be nearer the real one than the gap without.", "r²SCAN+U can choose the wrong magnetic order, or give one to a crystal that really has none.", "With a U, an order of the f orbitals can distort a crystal far more than it really does."], "values": {"mean_charges_e": {"Cs": 0.91, "Np": 2.93, "O": -0.97}, "charges_of_unlike_sites_e": {"Np1": 3.0, "Np2": 2.86, "O1": -1.0, "O2": -1.06, "O3": -0.9, "O4": -1.0, "O5": -1.07, "O6": -0.85, "O7": -0.89}, "mean_basin_volumes_Å3": {"Cs": 33.7, "Np": 14.5, "O": 15.9}}, "structure": {"cell": {"a": 6.248, "b": 4.2, "c": 7.192, "beta": 112.39}, "sites": [["Cs", "1a", 0, 0, 0], ["Np", "1b", 0.3217, 0.5, 0.6867], ["Np", "1b", 0.6052, 0.5, 0.2996], ["O", "1a", 0.3193, 0, 0.6894], ["O", "1a", 0.6033, 0, 0.3036], ["O", "1b", 0.0074, 0.5, 0.6118], ["O", "1b", 0.3413, 0.5, 0.3747], ["O", "1b", 0.3628, 0.5, 0.9859], ["O", "1b", 0.6297, 0.5, 0.7551], ["O", "1b", 0.8336, 0.5, 0.2059]], "relaxed_in": "r²SCAN+U (U = 1 eV on Np)", "starting_structure": "a calculated one from the Alexandria database"}, "ground_state": {"method": "r²SCAN+U", "program": "our DFT code", "energy_above_hull_meV_per_atom": 55, "magnetic_order": "antiferromagnetic"}, "notes_on_the_results": {"notes": ["The remaining notes are on the crystal's structure and ground state.", "The crystal's relaxation began in space group P2/m with 10 atoms in the primitive cell, and didn't keep that symmetry."]}, "run_times": {"this_property": ["Our DFT code, r²SCAN+U single point with Bader charges (20 atoms, 120 k-points, spin-polarised): 68 s on 16 vCPUs (AMD EPYC)."]}}